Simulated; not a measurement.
{"formula": "K2MgF4", "space_group": "I4/mmm", "property": "Seebeck coefficient against doping and temperature", "of": {"carriers": "electrons"}, "method": {"name": "Boltzmann equation at a constant relaxation time, on r²SCAN's bands with spin–orbit coupling", "program": "The DFT code and BoltzTraP2 26.3.1", "known_error": "In our only tests with gaps over 1 eV in r²SCAN, on three oxides and TiCoSb, whose gaps reach 2.2 eV, it fell short of all 14 measured coefficients, typically by a third."}, "notes": ["BoltzTraP2 interpolated the bands from 83 k-points that symmetry leaves distinct, and misses further points near the edges by about 2 meV.", "Each mass is that of one parabolic band with as many electrons and the same conductivity or Seebeck coefficient.", "The values without an axis are for grains of all orientations side by side.", "While one sign of carrier conducts, the coefficient depends on how the relaxation time changes with energy, and not on its length. The second set of values has scattering in proportion to the density of states, which in doped crystals missed measurements by more, nearly always falling short, and sometimes had the wrong sign.", "The highest power factor is sought among the dopings of 10¹⁷ to 10²¹ per cm³ that give the coefficient the carriers' own sign, and leave the Fermi level within 0.5 eV of the gap.", "Doping only moves the Fermi level in the static crystal's bands, which is crude at 10²¹ per cm³. Phonon drag and polarons are left out, and whether the crystal can be so doped or so heated isn't calculated.", "The remaining notes are on the crystal's structure and ground state.", "The gap of a halide in r²SCAN is typically 25 to 35% too narrow, by our tests."], "caution": "Some of these results are doubtful; see the notes after them.", "values": {"net_doping_per_cm3": [1e+18, 1e+19, 1e+20, 1e+21], "seebeck_coefficient_microvolt_per_K": {"300 K": [-422, -229, -77, null], "600 K": [-512, -315, -137, null], "900 K": [-565, -368, -181, null]}, "seebeck_coefficient_with_scattering_by_density_of_states_microvolt_per_K": {"300 K": [-372, -186, -52, null], "600 K": [-464, -269, -100, null], "900 K": [-516, -319, -138, null]}, "seebeck_coefficient_by_axis_microvolt_per_K": {"a": {"300 K": [-422, -230, -78, null], "600 K": [-512, -316, -138, null], "900 K": [-566, -368, -182, null]}, "c": {"300 K": [-421, -229, -77, null], "600 K": [-510, -314, -136, null], "900 K": [-562, -365, -178, null]}}, "conductivity_over_relaxation_time_1e18_per_ohm_m_s": {"300 K": [0.049, 0.49, 4.7, null], "600 K": [0.048, 0.48, 4.7, null], "900 K": [0.047, 0.46, 4.6, null]}, "conductivity_over_relaxation_time_by_axis_1e18_per_ohm_m_s": {"a": {"300 K": [0.05, 0.5, 4.9, null], "600 K": [0.049, 0.49, 4.8, null], "900 K": [0.048, 0.48, 4.7, null]}, "c": {"300 K": [0.046, 0.45, 4.4, null], "600 K": [0.044, 0.44, 4.3, null], "900 K": [0.043, 0.43, 4.2, null]}}, "fermi_level_above_the_conduction_band_bottom_eV": {"300 K": [-0.06, 0.01, 0.13, null], "600 K": [-0.18, -0.05, 0.11, null], "900 K": [-0.31, -0.13, 0.09, null]}, "conductivity_mass_in_electron_masses": {"300 K": [0.58, 0.58, 0.6, null], "600 K": [0.59, 0.59, 0.61, null], "900 K": [0.61, 0.61, 0.62, null]}, "seebeck_mass_in_electron_masses": {"300 K": [0.57, 0.57, 0.58, null], "600 K": [0.58, 0.58, 0.58, null], "900 K": [0.58, 0.58, 0.58, null]}, "highest_power_factor_over_relaxation_time_1e10_W_per_m_K2_s": {"300 K": 3.2, "600 K": 8.8, "900 K": 16}, "doping_at_that_power_factor_per_cm3": {"300 K": 4e+19, "600 K": 1e+20, "900 K": 2e+20}, "seebeck_coefficient_at_that_power_factor_microvolt_per_K": {"300 K": -131, "600 K": -132, "900 K": -135}, "gap_of_these_bands_eV": 7.5}, "structure": {"cell": {"a": 3.959, "c": 13.126}, "sites": [["K", "4e", 0, 0, 0.3524], ["Mg", "2a", 0, 0, 0], ["F", "4c", 0, 0.5, 0], ["F", "4e", 0, 0, 0.1522]], "relaxed_in": "r²SCAN", "starting_structure": "a calculated one from the Materials Project"}, "ground_state": {"method": "r²SCAN", "program": "dft", "energy_above_hull_meV_per_atom": 0, "magnetic_order": "none"}, "notes_on_the_results": {"notes": ["The bands have a gap of 7.50 eV, against a gap of 7.50 eV without spin–orbit coupling.", "Within 0.3 eV of their bottom, the conduction bands have minima at Γ (one valley).", "A null Seebeck coefficient at one doping is where the Fermi level would lie over 0.5 eV beyond the gap, which wasn't calculated."]}, "run_times": {"this_property": ["r²SCAN+SOC single point with band energies, 2 runs (7 atoms, 100 k-points): 6 s (bands at 48 k-points) and 10 s (bands at 59 k-points) on 16 vCPUs (AMD EPYC).", "r²SCAN+SOC single point with band energies (7 atoms, 100 k-points, bands at 16 k-points): 9 s on 4 vCPUs (AMD EPYC).", "BoltzTraP2, band interpolation and Boltzmann transport (7 atoms, 10 bands, 83 irreducible k-points): 7 s on 4 vCPUs (Intel Xeon).", "BoltzTraP2, band interpolation and search for valleys (7 atoms, 10 bands, 83 irreducible k-points): 3 s on 4 vCPUs (Intel Xeon).", "Together these used 5.5 vCPU-minutes."]}}